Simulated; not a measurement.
{"material": "amorphous Zr₃₅Al₂₇Ti₂₁Si₁₇ oxide", "nominal_atomic_percent": {"Al": 9.42, "O": 65.1, "Si": 5.93, "Ti": 7.33, "Zr": 12.22}, "how_its_cells_were_made": "The learned potential PET-MAD-S 1.6 cooled 6 melts of about 101 atoms (starting temperature 3400 to 4100 K) at 75 to 90 K/ps, with its pressure corrected to DFT's, to 45% of their starting temperature, and then to 300 K in a few ps. VASP, in r²SCAN+rVV10 without spin, then relaxed each glass's atoms and volume at 0 K. Springs kept the hot anions from pairing. So fast a quench leaves more disorder than a real glass has, and the composition may really crystallise or unmix.", "cell": "Number 1 of 6. One cell's values scatter about the glass's.", "atoms_in_the_cell": {"Al": 10, "O": 65, "Si": 6, "Ti": 7, "Zr": 12}, "structure": {"method": "A learned potential's quench, last relaxed in r²SCAN+rVV10 by our DFT code.", "cubic_cell_side_angstrom": 10.598, "positions_angstrom": {"Al": [[3.32, 7.39, 6.64], [5.94, 7.59, 4.71], [4.22, 8.38, 2.61], [7.99, 1.36, 5.14], [4.04, 0.27, 6.4], [10.18, 1.28, 3.36], [1.78, 9.23, 4.51], [3.29, 7.74, 10.1], [2.54, 1.23, 3.69], [4.18, 1.5, 1.54]], "O": [[1.79, 8.35, 6.06], [5.61, 0.27, 7.6], [4.29, 6.26, 10.2], [7.75, 5.72, 6.93], [4.4, 2.09, 6.37], [7.36, 1.48, 1.88], [7.18, 3.06, 5.44], [6.76, 7.19, 9.12], [5.26, 2.88, 1.18], [0.59, 7.73, 3.96], [3.09, 4.22, 0.99], [1.51, 9.91, 9.95], [4.07, 9.08, 6.75], [3.01, 0.71, 7.83], [3.37, 3.3, 8.94], [4.02, 8.78, 0.89], [8.26, 8.96, 8.07], [6.67, 8.1, 6.23], [6.76, 2.04, 9.62], [6.36, 0.96, 4.39], [4.67, 6.72, 7.66], [7.37, 4.37, 2.19], [0.5, 10.31, 3.8], [6.43, 9.57, 10.14], [1.48, 4.89, 8.66], [3.79, 4.25, 5.4], [9.48, 7.35, 10.16], [9.23, 6.41, 2.59], [2.24, 7.63, 8.56], [1.87, 5.62, 3.4], [2.61, 8.9, 2.98], [1.78, 7.48, 0.48], [4.25, 7.04, 5.02], [10.18, 6.82, 7.47], [8.64, 0.2, 3.8], [10.38, 0.59, 1.44], [5.62, 8.9, 3.57], [5.28, 0.03, 1.67], [4.22, 6.63, 2.45], [10.5, 8.53, 1.77], [4.91, 4.46, 3.3], [4.27, 0.87, 10.32], [4.1, 1.94, 3.34], [0.59, 5.23, 0.4], [8.63, 3.08, 8.02], [2.52, 0.84, 1.92], [1.24, 2.34, 4.01], [9.93, 2.79, 2.37], [8.25, 0.48, 6.59], [8.94, 2.67, 0.02], [9.03, 0.62, 9.08], [2.86, 0.08, 5.0], [0.04, 10.03, 7.38], [4.19, 9.12, 9.27], [6.99, 6.4, 3.97], [6.29, 4.65, 10.33], [2.25, 5.91, 6.36], [9.16, 7.85, 5.32], [10.52, 4.66, 5.13], [7.88, 9.14, 2.06], [1.19, 2.89, 6.54], [6.88, 6.7, 1.34], [0.92, 2.48, 0.01], [5.8, 3.98, 7.82], [9.63, 2.13, 4.95]], "Si": [[7.67, 5.94, 2.59], [4.9, 9.95, 0.06], [8.33, 2.05, 9.22], [9.1, 10.35, 7.7], [10.25, 2.15, 0.94], [0.33, 3.09, 5.17]], "Ti": [[8.41, 7.46, 6.9], [3.58, 5.59, 4.03], [5.62, 5.75, 8.94], [6.77, 10.56, 2.84], [7.07, 2.97, 0.97], [1.91, 3.95, 10.29], [7.42, 4.0, 7.0]], "Zr": [[4.93, 5.05, 1.26], [0.67, 6.54, 2.02], [2.67, 3.99, 7.12], [4.87, 1.92, 8.58], [0.56, 6.61, 9.34], [1.92, 9.71, 8.03], [9.46, 8.87, 3.45], [5.21, 2.91, 4.66], [1.41, 9.79, 1.28], [7.79, 8.08, 0.19], [5.81, 8.85, 7.98], [0.47, 6.55, 5.6]]}}, "density": {"method": "The volume that VASP's r²SCAN+rVV10 gave after the learned potential's quench.", "known_error": "It was 4% from the measured density (root mean square) in 45 oxide glasses and dense films.", "g_per_cm3": 4.06}, "thermal_conductivity": {"method": "Calculated by the harmonic theory of Allen and Feldman, in r²SCAN+rVV10 without spin, by our plane-wave PAW DFT code. That relaxed the cell's atoms again at its volume, to 0.003 eV/Å, and found its force constants by perturbation theory, at 500 eV and Γ. They were interpolated to 4×4×4 wavevectors, with the long-ranged forces of the Born charges. A mode's diffusivity sums its couplings to the others by the heat flux, and we gave that sum's delta function a Gaussian's standard deviation of 1.3 meV, which is four spacings of the lower half of the modes. The modes have Bose–Einstein statistics, and the structure is frozen at every temperature. Anharmonicity, the long free paths of sound waves, any electrons' heat and a film's interfaces are left out.", "known_error": "It usually reads low, and it failed its check on films. For about 55 bulk oxide glasses at room temperature, it gave a median 0.8 of the measured value, and 0.65 to 1.1 for eight in ten. About a quarter of those were measured as diffusivities, which we multiplied by our own heat capacities. For 19 oxide and nitride films the median was 0.8 too, but that range was 0.5 to 1.6, and it predicted the changes between one laboratory's films no better than assuming none. In–Zn and In–Ga–Zn oxides read 0.45 to 0.75, and no oxide of Hf or Zr could be checked. Other temperatures are nearly unchecked, and the cold values can be much lower still, as Si₃N₄'s was at 100 K.", "at_300_k_w_per_m_k": 1.06, "along_x_y_and_z_at_300_k_w_per_m_k": [1.03, 1.04, 1.1], "by_temperature_w_per_m_k": {"100 K": 0.471, "150 K": 0.69, "200 K": 0.852, "250 K": 0.97, "300 K": 1.06, "400 K": 1.17, "500 K": 1.23, "600 K": 1.27}}, "dielectric_response": {"method": "Perturbation theory in r²SCAN+rVV10 by our DFT code, on a shifted 2×2×2 mesh, with the ions' part from the harmonic modes at Γ. One soft mode can dominate that part in a cell.", "known_error": "These weren't themselves checked against measurements. In 356 oxide cells both constants were a median 2% above those of a method in VASP, whose static constant erred by about 25% against measured oxides. That one was 1.6 to 1.8 times too high for five of nine films with much La or Zr, and only 0.4 to 0.6 of the four highest measured constants, those of Nb₂O₅, SrTa₂O₆, LaLuO₃ and a bismuth borate.", "electronic_dielectric_constant": 3.89, "static_dielectric_constant": 15.4, "mean_born_charges_e": {"Al": 3.02, "O": -2.23, "Si": 3.62, "Ti": 4.66, "Zr": 5.03}}, "run_times": ["r²SCAN+rVV10 relaxation, perturbation theory with a field and Allen–Feldman sums in our DFT code (100 atoms): 535 s on 16 vCPUs (AMD EPYC)."]}